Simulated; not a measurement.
{"formula": "Ba3Ir4Ge4", "space_group": "I-43m", "property": "electric field gradients and quadrupole couplings", "method": {"name": "r²SCAN", "program": "dft", "known_error": "These runs use's own PAW data, which differ from the ground state's."}, "notes": ["The gradients are for atoms at rest. Vzz is the tensor's principal value of largest size. A coupling is the size of eQVzz/h, for the isotope's tabulated quadrupole moment Q (Stone, IAEA, INDC(NDS)-0833, 2021).", "Spin–orbit coupling is left out, which can move the gradients at and beside Ir. In our tests it moved some heavy elements' by next to nothing, and Bi's in Bi₂Se₃ by over half."], "caution": "Some of these results are doubtful; see the notes after them.", "values": {"sites": {"Ba": {"Vzz_1e21_V_per_m2": -29.4, "asymmetry": 0.0, "isotope": "137Ba", "quadrupole_coupling_size_MHz": 168, "highest_NQR_line_MHz": 83.8}, "Ir": {"Vzz_1e21_V_per_m2": -2.66, "asymmetry": 0.0, "Vzz_axis": "along ⟨111⟩ (towards a neighbouring Ge)", "isotope": "191Ir", "quadrupole_coupling_size_MHz": 52.4, "highest_NQR_line_MHz": 26.2}, "Ge": {"Vzz_1e21_V_per_m2": -9.02, "asymmetry": 0.0, "isotope": "73Ge", "quadrupole_coupling_size_MHz": 42.7, "highest_NQR_line_MHz": 7.12}}}, "structure": {"cell": {"a": 7.864}, "sites": [["Ba", "6b", 0, 0.5, 0.5], ["Ir", "8c", 0.1296, 0.1296, 0.1296], ["Ge", "8c", 0.3122, 0.3122, 0.3122]], "relaxed_in": "r²SCAN", "starting_structure": "a calculated one, made by putting other elements into a structure from the Materials Project or the Crystallography Open Database and relaxing it with the learned potential PET-OMat"}, "ground_state": {"method": "r²SCAN", "program": "dft", "energy_above_hull_meV_per_atom": 80, "magnetic_order": "none"}, "notes_on_the_results": {"notes": ["Among the atoms of Ir, Vzz lies along 4 different directions.", "By Löwdin's projections in the DFT code, Ir's d orbitals hold 8.05 electrons, and dxy + dx²−y² − (dxz + dyz)/2 − dz² is +0.07, with z along the axis of Vzz. These counts move charge from anions to cations, so they compare only between sites with like neighbours, and to about 0.03 electron. A positive imbalance makes Vzz more positive, but uneven p orbitals, which aren't counted, often outweigh it.", "The gradient at Ir is less sure than the known error says.", "At Ba and Ge, a coarser mesh of k-points may change the gradient by up to a quarter, or by 0.04 × 10²¹ V/m² where it is small."]}, "run_times": {"this_property": ["r²SCAN single point with electric field gradients (11 atoms, 10×10×10 k-mesh): 24 s on 4 vCPUs (Intel Xeon).", "r²SCAN single point with electric field gradients on a coarser k-mesh as a check (11 atoms, 8×8×8 k-mesh): 25 s on 4 vCPUs (Intel Xeon).", "r²SCAN single point (11 atoms, 8×8×8 k-mesh): 56 s on 4 vCPUs (Intel Xeon).", "Together these used 7.0 vCPU-minutes."]}}